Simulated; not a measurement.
{"formula": "Li3AlGeO5", "space_group": "Pna2_1", "property": "large polarons", "method": {"name": "r²SCAN, by Fröhlich's model and Feynman's solution of it, from the band masses, the Born charges and the vibrations at Γ", "program": "dft", "known_error": "In our tests on six simple semiconductors and halides, the electrons' coupling lay within 20% of the value that follows from measurements in five (listed by Devreese, arXiv:cond-mat/0004497) and was half of it in CuCl (whose measured phonon we took from memory), and holes, edges of d or f bands and compounds of Pb, Bi or Po weren't tested."}, "notes": ["Masses are in electron masses, at the polar phonons' energy from each band edge, and α is the Fröhlich coupling. The model leaves out short-range forces, which can trap a carrier whatever its α.", "Here k is in the reciprocal vectors of the cell that is given.", "The remaining notes are on the crystal's structure and ground state.", "The gap in r²SCAN is typically 20 to 30% too narrow, by our tests."], "structure": {"cell": {"a": 5.381, "b": 15.744, "c": 4.874}, "sites": [["Li", "4a", 0.1607, 0.0036, 0], ["Li", "4a", 0.1652, 0.1987, 0.0027], ["Li", "4a", 0.1798, 0.5991, 0.0026], ["Al", "4a", 0.1738, 0.7983, 0.0033], ["Ge", "4a", 0.1604, 0.4029, 0.9987], ["O", "4a", 0.1396, 0.2113, 0.4079], ["O", "4a", 0.1471, 0.6032, 0.4003], ["O", "4a", 0.1831, 0.9928, 0.3965], ["O", "4a", 0.1851, 0.8094, 0.3674], ["O", "4a", 0.1877, 0.3909, 0.3634]], "relaxed_in": "r²SCAN", "starting_structure": "a calculated one from the Materials Project"}, "values": {"electron_frohlich_coupling": 1.79, "electron_polaron_binding_meV": 160, "electron_polaron_mass_m_e": 0.72, "hole_frohlich_coupling": null, "hole_polaron_binding_meV": null, "hole_polaron_mass_m_e": null, "mean_longitudinal_polar_phonon_meV": 87}, "ground_state": {"method": "r²SCAN", "program": "dft", "energy_above_hull_meV_per_atom": 0, "magnetic_order": "none"}, "notes_on_the_results": {"notes": ["ε∞ is 2.77 and ε₀ is 6.14, and 1/ε∞ − 1/ε₀, as a mean over directions, is 0.198. The longitudinal polar modes that screen most lie between 57 and 112 meV.", "Electrons, at Γ: the conductivity mass is 0.51, and α uses ⟨√m⟩² = 0.51. Summed over the polar modes, α is 1.79, and with a mean phonon of 87 meV the length √(ħ/2mω) is 9.2 Å. The polaron is bound by 160 meV, and its mass is 0.72.", "Holes, at a point near k = (0, 0, 0.43): their bands are flat in some direction, so they have no mass, and the model doesn't apply."]}, "run_times": {"this_property": ["r²SCAN DFPT Γ-point phonons, permittivity and Born charges with their ground state (40 atoms, 24 k-points, further k-points of its own for the field's response): 76 s on 16 vCPUs (AMD EPYC).", "r²SCAN single point with band energies, 5 runs (40 atoms, 24 k-points): from 8 s (bands at 11 k-points) to 76 s (bands at 56 k-points) on 16 vCPUs, summing to 2.4 min.", "r²SCAN single point with band energies (40 atoms, 24 k-points, bands at 1 k-point): 15 s on 4 vCPUs (AMD EPYC).", "Together these used 59 vCPU-minutes."]}}